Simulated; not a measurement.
{"formula": "Zr2NbIn", "space_group": "P4/mmm", "property": "plasma frequency and Fermi velocity", "method": {"name": "r²SCAN", "program": "The DFT code and BoltzTraP2 26.3.1", "known_error": "In our tests on 28 metals, its plasma frequencies missed the measured ones by 13% in the median and were mostly too high, most of all in the magnets Fe and FeSn, at 1.7 and 2.6 times the measured."}, "notes": ["BoltzTraP2 interpolated the bands from 220 irreducible k-points. The sums over the Fermi surface are at 300 K, without spin–orbit coupling. The plasma frequency is Drude's, unscreened. All electrons are taken to have one mean free path λ, which isn't calculated. Correlations that make electrons heavier are left out."], "values": {"plasma_frequency_eV": 4.26, "rms_fermi_velocity_1e5_m_per_s": 4.16, "resistivity_times_mean_free_path_1e-16_ohm_m2": 11.8, "lowest_plasma_frequency_eV": 2.63, "highest_plasma_frequency_eV": 4.88, "resistivity_times_mean_free_path_along_best_axis_1e-16_ohm_m2": 9.11, "resistivity_times_mean_free_path_along_worst_axis_1e-16_ohm_m2": 28.1}, "structure": {"cell": {"a": 3.558, "c": 6.74}, "sites": [["Zr", "2g", 0, 0, 0.2329], ["Nb", "1c", 0.5, 0.5, 0], ["In", "1d", 0.5, 0.5, 0.5]], "relaxed_in": "r²SCAN", "starting_structure": "a calculated one from the Alexandria database"}, "ground_state": {"method": "r²SCAN", "program": "dft", "energy_above_hull_meV_per_atom": 42, "magnetic_order": "none"}, "notes_on_the_results": {"notes": ["The plasma frequency is 4.88 eV in the ab plane and 2.63 along c, with a root mean square of 4.26. On their own k-mesh, these sums have 0.86 states per eV and atom at the Fermi level.", "The resistivity times λ is 9.11 × 10⁻¹⁶ Ω m² in the ab plane and 28.1 along c, with a harmonic mean of 11.8."]}, "run_times": {"this_property": ["r²SCAN single point with band energies, 3 runs (4 atoms, 512 k-points): from 10 s (bands at 90 k-points) to 15 s (bands at 320 k-points) on 4 vCPUs (AMD EPYC), summing to 38 s.", "BoltzTraP2, band interpolation and Boltzmann transport, 2 runs (4 atoms, 6 bands): 4 s (90 irreducible k-points) and 5 s (220 irreducible k-points) on 4 vCPUs (AMD EPYC).", "Together these used 3.1 vCPU-minutes."]}}